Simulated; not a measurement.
{"formula": "Ag2GeS3", "space_group": "Cmc2_1", "property": "electric field gradients and quadrupole couplings", "method": {"name": "r²SCAN", "program": "dft", "known_error": "In our tests on 74 crystals, 83 quadrupole couplings of various elements lay typically 10% from the measured ones, and within 25% four times in five, though small ones can be far off."}, "notes": ["The gradients are for atoms at rest. Vzz is the tensor's principal value of largest size. A coupling is the size of eQVzz/h, for the isotope's tabulated quadrupole moment Q (Stone, IAEA, INDC(NDS)-0833, 2021). A site's number counts its element's sites in the structure's order.", "The remaining notes are on the crystal's structure and ground state.", "r²SCAN puts Cu's and Ag's filled d levels too high, so such a compound's gap is typically 0.6 to 1.1 eV too narrow, and can close."], "caution": "Some of these results are doubtful; see the notes after them.", "values": {"sites": {"Ag": {"Vzz_1e21_V_per_m2": 4.25, "asymmetry": 0.94}, "Ge": {"Vzz_1e21_V_per_m2": -9.36, "asymmetry": 0.7, "isotope": "73Ge", "quadrupole_coupling_size_MHz": 44.3, "highest_NQR_line_MHz": 7.09}, "S1": {"Vzz_1e21_V_per_m2": -14.9, "asymmetry": 0.65, "Vzz_axis": "along a", "isotope": "33S", "quadrupole_coupling_size_MHz": 24.9, "highest_NQR_line_MHz": 13.3}, "S2": {"Vzz_1e21_V_per_m2": 14.2, "asymmetry": 0.05, "Vzz_axis": "towards a neighbouring Ge", "isotope": "33S", "quadrupole_coupling_size_MHz": 23.9, "highest_NQR_line_MHz": 11.9}}}, "structure": {"cell": {"a": 11.823, "b": 7.039, "c": 6.45}, "sites": [["Ag", "8b", 0.1553, 0.1472, 0], ["Ge", "4a", 0, 0.3411, 0.4718], ["S", "4a", 0, 0.3587, 0.8354], ["S", "8b", 0.1563, 0.196, 0.389]], "relaxed_in": "r²SCAN", "starting_structure": "a calculated one from the Materials Project"}, "ground_state": {"method": "r²SCAN", "program": "dft", "energy_above_hull_meV_per_atom": 0, "magnetic_order": "none"}, "notes_on_the_results": {"notes": ["By Löwdin's projections, S1's p orbital along the axis of Vzz holds 1.81 electrons, and the two across it 1.41 each on average; S2's p orbital along the axis of Vzz holds 1.30 electrons, and the two across it 1.74 each on average. These counts move charge from anions to cations, so they compare only between sites with like neighbours, and to about 0.03 electron. They can explain a change of tens of percent in a gradient, but no smaller one.", "Where the asymmetry is near 1, Vzz's sign and axis say little."]}, "run_times": {"this_property": ["r²SCAN single point with electric field gradients (12 atoms, 160 k-points): 14 s on 4 vCPUs (AMD EPYC).", "r²SCAN single point (12 atoms, 160 k-points): 22 s on 4 vCPUs (AMD EPYC).", "Together these used 2.4 vCPU-minutes."]}}